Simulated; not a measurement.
{"formula": "NbPd6Ga", "space_group": "P4/mmm", "property": "Bader charges", "method": {"name": "r²SCAN, with Bader's analysis of the density", "program": "our DFT code", "known_error": "In our tests on over 100 crystals, our DFT code's and VASP's mean charges of an element differed by 0.01 e in the median, and by about 0.3 e at most, in perchlorates, where our DFT code's match a calculation with all the electrons."}, "notes": ["Sites are numbered by element in the order of the structure's list, and are given only where an element's atoms differ by 0.05 e or more.", "A Bader charge is not an oxidation state: in a salt it's usually smaller, and in an alloy it also counts how the atoms share the space.", "Our own script averages the atoms' charges, and gives any maximum of the density on a bond between two like atoms of a non-metal or metalloid to those atoms.", "Electrons between the atoms, as in an electride, count as an atom's unless the density has a maximum there."], "structure": {"cell": {"a": 3.914, "c": 7.813}, "sites": [["Nb", "1a", 0, 0, 0], ["Pd", "1c", 0.5, 0.5, 0], ["Pd", "1d", 0.5, 0.5, 0.5], ["Pd", "4i", 0, 0.5, 0.2476], ["Ga", "1b", 0, 0, 0.5]], "relaxed_in": "r²SCAN", "starting_structure": "a calculated one from the Alexandria database"}, "values": {"mean_charges_e": {"Nb": 1.55, "Pd": -0.36, "Ga": 0.63}, "charges_of_unlike_sites_e": {"Pd1": -0.46, "Pd2": -0.27, "Pd3": -0.36}, "mean_basin_volumes_Å3": {"Nb": 12.5, "Pd": 15.8, "Ga": 12.5}}, "ground_state": {"method": "r²SCAN", "program": "our DFT code", "energy_above_hull_meV_per_atom": 0, "magnetic_order": "none"}, "run_times": {"this_property": ["Our DFT code, r²SCAN single point with Bader charges (8 atoms, 810 k-points): 29 s on 4 vCPUs (AMD EPYC)."]}}